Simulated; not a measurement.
{"formula": "MnNb3Se6", "space_group": "P6_322", "property": "surface energy and work function", "of": {"face": "(0 0 0 1)", "termination": "half a plane of Mn, with 3 Se at 1.64 Å beneath it as cut"}, "method": {"name": "r²SCAN on a slab", "program": "dft", "known_error": "In our r²SCAN tests on four faces of Fe and Ni, work functions were 0.25 to 1.0 eV too low, and Fe's mean surface energy matched measurement; other magnets' are untested."}, "notes": ["The slab was started in the crystal's magnetic order, and no other was tried at the face.", "The surface stress is rough: in our test on one face of a metal, it went from 0.8 to 1.9 N/m with the mesh and the thickness.", "The moments are sizes, for each element's outermost atoms, however deep those lie. Each is within a sphere whose radius is about 0.4 of its atom's shortest bond, so a change in that bond at the face changes the value by that alone.", "The cut leaves half of one plane on each side, and a face that ends in a whole plane can have very different values.", "The cut breaks 9.4 Mn–Se (2.63 Å) and 3.1 Mn–Nb (3.28 Å) bonds per nm², for the two new faces together.", "The slab is bare and stoichiometric. A learned potential (PET-OMat) chose its cut and starting positions, from which r²SCAN relaxed it. A reconstruction may have been missed, and no other thickness was tried.", "The remaining notes are on the crystal's structure and ground state.", "Without a U, r²SCAN can turn an insulating sulfide or selenide with moments into a metal, as r²SCAN did GaV₄S₈ in our tests, though most such metals had no gap in HSE06 either.", "r²SCAN can give a metal moments that are too large, or that the real one lacks, and can choose the wrong order."], "structure": {"cell": {"a": 6.076, "c": 13.158}, "sites": [["Mn", "2c", "1/3", "2/3", 0.25], ["Nb", "2a", 0, 0, 0], ["Nb", "4f", "1/3", "2/3", 0.0008], ["Se", "12i", 0.006, 0.3337, 0.8744]], "relaxed_in": "r²SCAN", "starting_structure": "a calculated one from the Materials Cloud three-dimensional crystals database, as copied in the data set Massive Atomic Diversity", "slab": {"atoms": 40, "thickness_A": 13.2, "surface_cell": {"a": 6.08, "b": 10.52, "gamma": 90.0}}}, "values": {"surface_energy_J_per_m2": 0.5, "work_function_eV": 3.99, "tensile_surface_stress_averaged_over_directions_N_per_m": 0.0, "outer_atoms_move_out_from_slab_middle_A": {"Mn": -0.4}, "moment_within_spheres_of_topmost_atoms_μB": {"Mn": 4.08}, "their_moment_within_spheres_in_the_crystal_μB": {"Mn": 4.22}}, "ground_state": {"method": "r²SCAN", "program": "dft", "energy_above_hull_meV_per_atom": 0, "magnetic_order": "ferromagnetic"}, "notes_on_the_results": {"notes": ["Another cut of this face gives 0.57 J/m², as the mean of its two sides."]}, "run_times": {"this_property": ["The learned potential PET-OMat, first guess at the structure, which DFT may not use (20 atoms): 9 s on 4 vCPUs (Intel Xeon).", "The learned potential PET-OMat, screening and relaxations of candidate slabs, 3 runs (at most 96 atoms): from 39 s (1 face) to 1.9 min (9 faces) on 16 vCPUs, summing to 3.5 min.", "r²SCAN relaxation in a fixed cell, 6 runs (spin-polarised, cell with vacuum): from 3.1 min (20 atoms, 36 k-points, 4 steps) to 16 min (60 atoms, 18 k-points, 7 steps) on 16 vCPUs, summing to 43 min.", "r²SCAN single point, 10 runs (spin-polarised): from 2.1 min (20 atoms, 405 k-points) to 9.7 min (60 atoms, 36 k-points, cell with vacuum) on 16 vCPUs (Intel Xeon), summing to 55 min.", "Together these used 27 vCPU-hours.", "These runs were for 6 cuts of its faces together."]}}